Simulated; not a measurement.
{"material": "amorphous Si₄₇Y₃₁Al₂₂ oxide", "nominal_atomic_percent": {"Al": 8.04, "O": 63.44, "Si": 17.18, "Y": 11.33}, "how_its_cells_were_made": "The learned potential PET-MAD-S 1.6 cooled 6 melts of about 101 atoms (starting temperature 3600 to 4300 K) at 79 to 94 K/ps, with its pressure corrected to DFT's, to 45% of their starting temperature, and then to 300 K in a few ps. VASP, in r²SCAN+rVV10 without spin, then relaxed each glass's atoms and volume at 0 K. Springs kept the hot anions from pairing. So fast a quench leaves more disorder than a real glass has, and the composition may really crystallise or unmix.", "cell": "Number 4 of 6. One cell's values scatter about the glass's.", "atoms_in_the_cell": {"Al": 8, "O": 66, "Si": 18, "Y": 12}, "structure": {"method": "A learned potential's quench, last relaxed in r²SCAN+rVV10 by our DFT code.", "cubic_cell_side_angstrom": 11.131, "positions_angstrom": {"Al": [[0.17, 1.08, 0.32], [1.75, 3.23, 11.04], [9.19, 9.83, 4.62], [4.58, 1.92, 10.47], [8.03, 0.83, 2.72], [1.95, 8.32, 5.33], [3.64, 4.49, 9.21], [9.61, 1.98, 9.44]], "O": [[0.99, 0.6, 3.82], [9.59, 8.58, 10.84], [0.86, 3.13, 7.0], [3.27, 5.31, 4.74], [8.1, 6.12, 10.68], [6.26, 0.93, 9.92], [2.07, 3.59, 9.25], [2.45, 7.55, 10.77], [10.3, 9.82, 3.32], [2.41, 1.73, 5.58], [6.74, 5.76, 8.38], [7.18, 8.86, 9.9], [7.33, 7.11, 6.06], [2.79, 6.41, 1.9], [0.49, 10.83, 1.37], [9.79, 1.21, 2.71], [5.42, 6.58, 3.65], [2.45, 2.74, 3.23], [1.24, 0.0, 8.22], [5.47, 5.39, 6.08], [4.75, 3.14, 8.99], [1.57, 5.02, 0.11], [9.47, 8.24, 5.35], [3.74, 0.75, 9.18], [9.67, 1.35, 7.8], [0.42, 2.68, 0.97], [9.69, 10.71, 6.09], [0.2, 7.21, 1.6], [9.18, 5.62, 4.83], [4.89, 10.37, 6.75], [5.41, 3.94, 3.91], [1.58, 7.8, 3.75], [3.28, 8.85, 8.32], [4.13, 5.58, 10.65], [4.69, 8.72, 10.56], [9.04, 4.21, 7.05], [2.91, 5.89, 8.29], [7.87, 3.33, 4.87], [4.59, 0.61, 0.74], [1.25, 7.12, 6.51], [3.42, 2.94, 0.31], [9.17, 7.48, 8.44], [5.97, 2.82, 0.46], [5.66, 1.89, 5.64], [1.07, 9.73, 5.88], [7.84, 7.53, 3.5], [0.33, 5.44, 8.26], [3.66, 8.43, 5.66], [6.58, 1.75, 3.26], [9.2, 9.96, 8.49], [0.8, 5.24, 3.31], [7.81, 10.7, 3.97], [6.58, 7.51, 1.32], [2.28, 10.0, 10.36], [10.61, 3.41, 9.38], [1.58, 1.35, 10.45], [8.19, 2.73, 10.11], [7.59, 0.74, 1.0], [0.84, 7.86, 8.92], [10.48, 3.36, 4.82], [3.82, 0.55, 3.59], [5.39, 7.75, 7.55], [9.04, 4.85, 1.93], [9.99, 0.7, 10.49], [7.29, 0.25, 7.14], [5.71, 9.24, 3.03]], "Si": [[9.18, 4.09, 5.49], [2.48, 1.32, 4.03], [7.13, 1.88, 10.98], [3.24, 8.73, 9.93], [0.69, 3.84, 8.4], [6.23, 6.46, 7.04], [4.83, 5.38, 4.58], [4.31, 8.88, 7.05], [6.41, 2.78, 4.54], [2.22, 0.28, 9.43], [10.97, 0.02, 2.82], [8.71, 8.66, 9.46], [6.25, 7.73, 2.89], [8.47, 7.04, 4.95], [1.33, 6.65, 2.69], [8.81, 0.04, 7.42], [2.76, 6.06, 0.32], [1.48, 6.62, 8.06]], "Y": [[10.81, 8.75, 7.22], [4.48, 2.33, 2.1], [10.52, 3.68, 2.58], [5.98, 10.18, 0.4], [8.96, 5.28, 8.91], [0.51, 8.77, 0.12], [1.66, 4.01, 5.03], [5.45, 1.25, 7.76], [6.14, 6.86, 10.3], [0.57, 0.86, 6.41], [8.92, 6.8, 1.36], [5.56, 10.8, 4.63]]}}, "density": {"method": "The volume that VASP's r²SCAN+rVV10 gave after the learned potential's quench.", "known_error": "It was 4% from the measured density (root mean square) in 45 oxide glasses and dense films.", "g_per_cm3": 3.42}, "thermal_conductivity": {"method": "Calculated by the harmonic theory of Allen and Feldman, in r²SCAN+rVV10 without spin, by our plane-wave PAW DFT code. That relaxed the cell's atoms again at its volume, to 0.003 eV/Å, and found its force constants by perturbation theory, at 500 eV and Γ. They were interpolated to 4×4×4 wavevectors, with the long-ranged forces of the Born charges. A mode's diffusivity sums its couplings to the others by the heat flux, and we gave that sum's delta function a Gaussian's standard deviation of 1.3 meV, which is four spacings of the lower half of the modes. The modes have Bose–Einstein statistics, and the structure is frozen at every temperature. Anharmonicity, the long free paths of sound waves, any electrons' heat and a film's interfaces are left out.", "known_error": "It usually reads low, and it failed its check on films. For about 55 bulk oxide glasses at room temperature, it gave a median 0.8 of the measured value, and 0.65 to 1.1 for eight in ten. About a quarter of those were measured as diffusivities, which we multiplied by our own heat capacities. For 19 oxide and nitride films the median was 0.8 too, but that range was 0.5 to 1.6, and it predicted the changes between one laboratory's films no better than assuming none. In–Zn and In–Ga–Zn oxides read 0.45 to 0.75, and no oxide of Hf or Zr could be checked. Other temperatures are nearly unchecked, and the cold values can be much lower still, as Si₃N₄'s was at 100 K.", "at_300_k_w_per_m_k": 0.79, "along_x_y_and_z_at_300_k_w_per_m_k": [0.782, 0.763, 0.825], "by_temperature_w_per_m_k": {"100 K": 0.412, "150 K": 0.562, "200 K": 0.664, "250 K": 0.736, "300 K": 0.79, "400 K": 0.862, "500 K": 0.906, "600 K": 0.934}}, "dielectric_response": {"method": "Perturbation theory in r²SCAN+rVV10 by our DFT code, on a shifted 2×2×2 mesh, with the ions' part from the harmonic modes at Γ. One soft mode can dominate that part in a cell.", "known_error": "These weren't themselves checked against measurements. In 356 oxide cells both constants were a median 2% above those of a method in VASP, whose static constant erred by about 25% against measured oxides. That one was 1.6 to 1.8 times too high for five of nine films with much La or Zr, and only 0.4 to 0.6 of the four highest measured constants, those of Nb₂O₅, SrTa₂O₆, LaLuO₃ and a bismuth borate.", "electronic_dielectric_constant": 2.83, "static_dielectric_constant": 8.51, "mean_born_charges_e": {"Al": 2.71, "O": -1.87, "Si": 3.23, "Y": 3.61}}, "run_times": ["r²SCAN+rVV10 relaxation, perturbation theory with a field and Allen–Feldman sums in our DFT code (104 atoms): 497 s on 16 vCPUs (AMD EPYC)."]}